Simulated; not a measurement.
{"formula": "ZnTi2Sn2O7", "space_group": "C2/c", "property": "spin–orbit splittings at the band edges", "method": {"name": "r²SCAN with spin–orbit coupling", "program": "dft", "known_error": "In our tests on 11 semiconductors with no atom heavier than tellurium, r²SCAN's split-off energies were typically 5% under the measured ones (in Carrier and Wei, arXiv:cond-mat/0403409), while its gaps are usually too narrow, and its spin splittings have had only one test against measurement (Sakano et al., arXiv:1205.3005)."}, "notes": ["The bands, and so the gap, were made self-consistent with spin–orbit coupling, with no atom moved.", "The crystal has an inversion, which with time reversal keeps every level twofold, so no band's spins are split.", "Coordinates of k are in the reciprocal axes of the conventional cell.", "The remaining notes are on the crystal's structure and ground state.", "In a wide-gap oxide of Ti, V, Nb, Ta, Mo or W, the gap in r²SCAN+rVV10 is typically 0 to 15% below the measured edge of absorption, by our tests."], "values": {"r²SCAN_gap_without_the_coupling_eV": 3.17, "r²SCAN_gap_with_the_coupling_eV": 3.16, "valence_top_at": "near k = (0.67, 0, −0.46)", "conduction_bottom_at": "zone-boundary point k = (0, 1, 0)", "valence_spin_splitting_meV": 0, "valence_spin_splitting_coefficient_α_eV_Å": 0, "conduction_spin_splitting_meV": 0, "conduction_spin_splitting_coefficient_α_eV_Å": 0}, "structure": {"cell": {"a": 8.913, "b": 10.092, "c": 9.061, "beta": 112.84}, "sites": [["Zn", "4e", 0, 0.2312, 0.25], ["Ti", "8f", 0.1151, 0.2123, 0.6276], ["Sn", "8f", 0.2199, 0.5111, 0.4766], ["O", "4e", 0, 0.8331, 0.25], ["O", "8f", 0.0564, 0.1206, 0.4395], ["O", "8f", 0.1185, 0.3855, 0.5917], ["O", "8f", 0.18, 0.3565, 0.2856]], "relaxed_in": "r²SCAN+rVV10", "starting_structure": "a calculated one from the Alexandria database"}, "ground_state": {"method": "r²SCAN+rVV10", "program": "dft", "energy_above_hull_meV_per_atom": 161, "magnetic_order": "none"}, "notes_on_the_results": {"notes": ["Without the coupling, neither edge is a threefold level that lies clear of the other bands, so no split-off energy is given."]}, "run_times": {"this_property": ["r²SCAN single point (24 atoms, 30 k-points): 15 s on 4 vCPUs (AMD EPYC).", "r²SCAN single point (24 atoms, 96 k-points): 11 s on 16 vCPUs (AMD EPYC).", "r²SCAN single point with band energies, 3 runs (24 atoms, 30 k-points): from 7 s (bands at 15 k-points) to 19 s (bands at 73 k-points) on 16 vCPUs (AMD EPYC), summing to 34 s.", "r²SCAN+SOC single point with band energies (24 atoms, 30 k-points, with a search for the band edges over many further k-points): 30 s on 16 vCPUs (AMD EPYC).", "Together these used 21 vCPU-minutes."]}}